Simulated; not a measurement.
{"formula": "Li3MnTaO6", "space_group": "C2", "property": "magnetocrystalline anisotropy and orbital moments", "method": {"name": "r²SCAN with spin–orbit coupling, in the projected form, by second variation", "program": "dft", "known_error": "On insulators with first-row d³ or high-spin d⁵ ions in our tests, it missed the measured anisotropy by up to 0.35 meV per magnetic atom. On eight of those in the DFT code, second variation missed by up to 0.13 meV, which was half of that crystal's measured value, and gave the wrong sign for one with a tiny anisotropy. r²SCAN has no unique form for spins that can tilt. On 60 random magnets with small cells, in the DFT code but with older PAW data and coarser k-meshes, the spin–orbit part in its multicollinear form, which we trust less, differed from the projected form's by a median of 21%, and had the other sign for 6. In the projected form, second variation came within 10% of self-consistent runs for 56 of the 58 of those that had both."}, "notes": ["These values belong to the calculated collinear order, which may well not be the real one, and another order would have others.", "With so heavy an element, second variation can be a third off a self-consistent result.", "The anisotropy is for 0 K, and includes the dipolar energy. We haven't tested the orbital moments against measurements.", "The remaining notes are on the crystal's structure and ground state.", "In our tests on oxides, the gap in r²SCAN with a U missed measured ones by 0.5 eV on average, and was about as often too wide as too narrow.", "r²SCAN+U can choose the wrong magnetic order, or give one to a crystal that really has none."], "caution": "Some of these results are doubtful; see the notes after them.", "values": {"anisotropy_constant_MJ_per_m3": 0.017, "anisotropy_energy_meV_per_magnetic_atom": 0.011, "easy_axis": "[104]", "hard_axis": "[1 0 0.09]", "direction_is_clear_of_the_known_error": false, "spin_magnetisation_T": 0.32, "orbital_moments_μB": {"spins along [104]": {"Mn": -0.013}, "spins along b": {"Mn": -0.017}}}, "structure": {"cell": {"a": 5.084, "b": 8.854, "c": 5.085, "beta": 109.55}, "sites": [["Li", "2a", 0, 0, 0], ["Li", "2a", 0, 0.303, 0], ["Li", "2a", 0, 0.6866, 0], ["Mn", "2b", 0, 0.8224, 0.5], ["Ta", "2b", 0, 0.4885, 0.5], ["O", "4c", 0.2011, 0.6587, 0.739], ["O", "4c", 0.2262, 0.8419, 0.2679], ["O", "4c", 0.2422, 0.4607, 0.2682]], "relaxed_in": "r²SCAN+U (U = 1.7 eV on Mn)", "starting_structure": "a calculated one from the Open Quantum Materials Database"}, "ground_state": {"method": "r²SCAN+U", "program": "dft", "energy_above_hull_meV_per_atom": 54, "magnetic_order": "ferromagnetic", "kind_of_order_is_decided_in_this_method": false}, "notes_on_the_results": {"notes": ["Spin–orbit coupling is added to the collinear state by second variation. In r²SCAN the spin moments within atomic spheres are Mn 2.51 μB. This calculation leaves out the U, so its moments and gap differ from the ground state's. Without spin–orbit coupling, and on a rough k-mesh, the gap is about 2.6 eV.", "The easiest direction comes out as [104]. Spins along b cost 0.0115 meV per magnetic atom more, and along [1 0 0.09], the hardest, 0.0435. The barrier between the first two is K = 0.0170 MJ/m³, to within about 0.0093 from the k-points and their smearing. K is too near its error, so which direction is easier isn't settled.", "In meV per magnetic atom, the energy along b less that along [104] is made of +0.0125 from spin–orbit coupling in second variation and −0.0011 from the dipolar fields between the atoms (without a sample's shape). Half the change in each element's spin–orbit energy is Li +0.0000, Mn −0.0061, Ta +0.0146, O +0.0044. That splits what two elements cause together equally between them, and would add up to the first part if second order were exact.", "Orbital moments are means over a site's atoms, projected on orthogonalised (Löwdin) atomic orbitals, in second variation, and positive where parallel to the atom's spin.", "The anisotropy field 2|K|/M would be 0.132 T and the hardness 0.45, but no field, magnetic hardness or energy product is given as a value, since K's sign isn't settled.", "The dipolar part is summed over the spin density of the run without spin–orbit coupling. It leaves out each atom's field on itself, taking an atom to be all the points that lie nearest to it. With touching spheres as the atoms, it would be −0.0026 meV per magnetic atom, in place of −0.0011.", "In its projected form, r²SCAN sees the spin density only along the direction that is being tested, so a tilt of the spins away from that direction has no exchange field.", "The finest k-mesh has 800 points, with a smearing of 0.05 eV. The directions are compared by their free energies at that smearing. The PAW data and the cutoff, of 594 eV, are the defaults of the DFT code.", "The remaining notes are on the crystal's structure and ground state.", "The magnetic order is undecided, since the lowest states are too close to rank with confidence.", "The gap depends on the order: in r²SCAN+U and on the same k-points, another state, with opposed spins and no net moment, has a gap that is 0.24 eV wider."]}, "run_times": {"this_property": ["r²SCAN single point (11 atoms, 100 k-points, spin-polarised): 18 s on 4 vCPUs (Intel Xeon).", "NumPy and SciPy, dipolar sum over the spin density: 5 s on 4 vCPUs (Intel Xeon).", "r²SCAN single point with force-theorem magnetic anisotropy, continued from the converged state (11 atoms, 100 k-points, 800-point k-mesh for the non-self-consistent bands, spin-polarised): 2.3 min on 4 vCPUs (Intel Xeon).", "Together these used 11 vCPU-minutes."]}}